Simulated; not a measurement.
{"formula": "Ca6Pd2N", "space_group": "P2_1/c", "property": "magnetic moments under pressure", "method": {"name": "r²SCAN, from cells of slightly less and more volume with the shape and atoms relaxed, at 0 K", "program": "dft", "known_error": "In our tests of r²SCAN on three strongly magnetic metals, the net moment's fall with pressure was within 12% of the measured one in two of them, but three times too small in YFe₂, and in 29 crystals whose d ln m/d ln V was 1 or more, another meta-GGA found no magnetic order in half, and typically differed by a factor of two in the rest."}, "caution": "The crystal's structure or ground state is in some doubt; see the notes after the results.", "structure": {"cell": {"a": 6.696, "b": 7.488, "c": 11.529, "beta": 124.56}, "sites": [["Ca", "4e", 0.126, 0.0341, 0.2386], ["Ca", "4e", 0.2089, 0.71, 0.0565], ["Ca", "4e", 0.3573, 0.1568, 0.0568], ["Pd", "4e", 0.2844, 0.0998, 0.7491], ["N", "2a", 0, 0, 0]], "relaxed_in": "r²SCAN", "starting_structure": "a calculated one from the Alexandria database"}, "values": {"log_moment_slope_with_log_volume": -2.75, "hydrostatic_bulk_modulus_GPa": 37.0}, "ground_state": {"method": "r²SCAN", "program": "dft", "energy_above_hull_meV_per_atom": 22, "magnetic_order": "ferromagnetic", "kind_of_order_is_decided_in_this_method": false}, "notes_on_the_results": {"notes": ["With 2% less and more volume (steps of 0.02 in ln V), and the shape and atoms relaxed, in the same magnetic order, the pressure changes by +0.77 and −0.71 GPa, which is a bulk modulus of 37.0 GPa. Each 1% of volume changes a by 0.35%, b by 0.26% and c by 0.36%, and the angles too.", "The integral of the spin density's size, which is 0.07 μB per atom, changes by +5.21% when squeezed and by −5.80% when stretched, so d ln m/d ln V is −2.75. The net moment changes by +0.014 and −0.021 μB per formula unit.", "The remaining notes are on the crystal's structure and ground state.", "The magnetic order is undecided, since no order with opposed spins was tried. DFT often gives a metal weak moments that the real one lacks, so this one's may not be real."]}, "run_times": {"this_property": ["r²SCAN relaxation in a fixed cell, 9 runs (18 atoms, 200 k-points, spin-polarised): from 4.0 min (3 steps) to 13 min (4 steps) on 16 vCPUs (Intel Xeon), summing to 59 min."]}}